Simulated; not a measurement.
{"formula": "Mg5Rh6Bi", "space_group": "Cmmm", "property": "relaxed structure and formation energy", "method": {"name": "r²SCAN", "program": "our DFT code", "known_error": "On alloys and other crystals with few anions or none in our tests, it missed measured formation enthalpies by 0.05 eV per atom and volumes by 1.5% on average. Its competing phases and elements may have used any of our builds. Put on one zero, their energies agreed within 0.13 meV per atom in nine of ten, but about one magnetic run in fifty ended in another state."}, "notes": ["A learned potential took the relaxation's first steps, and DFT finished it. No distortion of lower symmetry was looked for, except any that an order of spins or orbitals brings, so the crystal may be unstable against one.", "The values with spin–orbit coupling rest on a further run, with no atom moved. All the others leave it out. In our tests on six compounds, our DFT code and VASP differed by 0.01 eV per atom on average in the coupling's effect on the formation energy.", "The hull is built from a list of measured and predicted phases of these elements, in the same method. Most of those were relaxed by a learned potential and then loosely by DFT, which in a few left the potential's cell as it was.", "In our tests the cohesive energies of 22 transition metals missed by 0.4 eV per atom on average, and a compound carries its elements' errors in proportion.", "Without spin–orbit coupling, which lowers free atoms of Tl, Pb, Bi and Po, the cohesive energy is too high.", "The states at the Fermi level are averaged over about 0.1 eV.", "A label such as Mg1 counts that element's sites, in the structure's order.", "The formation energy is relative to hcp Mg, fcc Rh and rhombohedral Bi.", "Our list of phases has no other structure of this formula, so none was compared."], "structure": {"cell": {"a": 4.433, "b": 13.274, "c": 6.249}, "sites": [["Mg", "2a", 0, 0, 0], ["Mg", "4i", 0, 0.3335, 0], ["Mg", "4j", 0, 0.3277, 0.5], ["Rh", "4l", 0, 0.5, 0.2475], ["Rh", "8n", 0, 0.1666, 0.247], ["Bi", "2d", 0, 0, 0.5]], "relaxed_in": "r²SCAN", "before_relaxation": {"source": "a calculated one from the Alexandria database", "space_group": "Cmmm", "cell": {"a": 4.475, "b": 13.403, "c": 6.301}, "sites": [["Mg", "2a", 0, 0, 0], ["Mg", "4i", 0, 0.3333, 0], ["Mg", "4j", 0, 0.3275, 0.5], ["Rh", "4l", 0, 0.5, 0.2472], ["Rh", "8n", 0, 0.1667, 0.2468], ["Bi", "2d", 0, 0, 0.5]]}}, "values": {"formation_energy_eV_per_atom": -0.489, "energy_above_hull_meV_per_atom": 0, "cohesive_energy_eV_per_atom": 4.11, "band_gap_eV": 0.0, "states_at_fermi_level_per_eV_per_atom": 0.34, "unenhanced_sommerfeld_coefficient_mJ_per_K2_per_mol_of_atoms": 0.8, "density_g_per_cm3": 8.56, "volume_Å3_per_atom": 15.32, "magnetic_order": "none", "formation_energy_with_spin_orbit_eV_per_atom": -0.469, "band_gap_with_spin_orbit_eV": 0.0, "states_at_fermi_level_with_spin_orbit_per_eV_per_atom": 0.34, "dimensions_of_bonding": 3, "is_polar": false, "nearest_neighbours_Å": {"Mg–Rh": 2.66, "Rh–Bi": 2.72}, "neighbours": {"Mg1": "8 Rh at 2.70 Å, 2 Bi at 3.12 Å and 4 Mg at 3.13 Å", "Mg2": "8 Rh at 2.70 Å and 6 Mg at 3.13 Å", "Mg3": "8 Rh (2 at 2.66, 4 at 2.72 and 2 at 2.78 Å), 4 Mg (2 at 3.03 and 2 at 3.13 Å) and 2 Bi at 3.19 Å", "Rh1": "6 Mg (4 at 2.70 and 2 at 2.78 Å), 2 Bi at 2.72 Å and 6 Rh (1 at 3.09, 4 at 3.13 and 1 at 3.16 Å)", "Rh2": "7 Mg (1 at 2.66, 4 at 2.70 and 2 at 2.72 Å), 1 Bi at 2.72 Å and 6 Rh (1 at 3.09, 4 at 3.13 and 1 at 3.16 Å)", "Bi": "8 Rh at 2.72 Å and 6 Mg (2 at 3.12 and 4 at 3.19 Å)"}, "lowest_mixture_of_other_formulas": [{"formula": "Mg3Rh4Bi", "space_group": "Im-3m", "share_of_atoms": 0.667, "formation_energy_eV_per_atom": -0.487, "structure_is_from": "our own calculations"}, {"formula": "MgRh", "space_group": "Pm-3m", "share_of_atoms": 0.333, "formation_energy_eV_per_atom": -0.467, "structure_is_from": "the Materials Project"}], "energy_above_that_mixture_meV_per_atom": -9}, "notes_on_the_results": {"notes": ["The relaxed crystal is itself among the listed phases, one from Alexandria.", "No lower state came from starting with parallel spins."]}, "run_times": {"relaxation_and_ground_state": ["The learned potential PET-MAD, first guess at the structure, which DFT may not use (12 atoms): 13 s on 4 vCPUs (AMD EPYC).", "Our DFT code, r²SCAN single point, 5 runs (12 atoms): from 12 s (200 k-points, light settings) to 25 s (480 k-points) on 4 vCPUs (AMD EPYC), summing to 95 s.", "Our DFT code, r²SCAN relaxation, 2 runs (12 atoms, 4 steps): 9 s (192 k-points) and 14 s (480 k-points) on 16 vCPUs (AMD EPYC).", "Our DFT code, r²SCAN single point with band energies (12 atoms, 270 k-points, bands at 214 k-points): 15 s on 16 vCPUs (AMD EPYC).", "Our DFT code, r²SCAN single point with density of states (12 atoms, 135 k-points, 1,080-point k-mesh for the density of states): 13 s on 16 vCPUs (AMD EPYC).", "Our DFT code, r²SCAN+SOC single point with density of states (12 atoms, 135 k-points, 1,080-point k-mesh for the density of states): 25 s on 16 vCPUs (AMD EPYC).", "Together these used 27 vCPU-minutes."]}}